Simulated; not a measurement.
{"formula": "Zr2BSe", "space_group": "R-3m", "property": "relaxed structure and formation energy", "method": {"name": "r²SCAN", "program": "dft", "known_error": "On compounds other than oxides and halides in our tests, it missed measured formation enthalpies by 0.06 eV per atom and volumes by 1.6% on average. Its competing phases and elements may have used any of our builds. Put on one zero, their energies agreed within 0.13 meV per atom in nine of ten, but about one magnetic run in fifty ended in another state."}, "notes": ["A learned potential took the relaxation's first steps, and DFT finished it. No distortion of lower symmetry was looked for, except any that an order of spins or orbitals brings, so the crystal may be unstable against one.", "The hull is built from a list of measured and predicted phases of these elements, in the same method. Most of those were relaxed by a learned potential and then loosely by DFT, which in a few left the potential's cell as it was.", "In our tests the cohesive energies of 22 transition metals missed by 0.4 eV per atom on average, and a compound carries its elements' errors in proportion.", "The states at the Fermi level are averaged over about 0.1 eV."], "structure": {"cell": {"a": 3.585, "c": 19.005}, "sites": [["Zr", "6c", 0, 0, 0.2665], ["B", "3a", 0, 0, 0], ["Se", "3b", 0, 0, 0.5]], "relaxed_in": "r²SCAN", "before_relaxation": {"source": "a calculated one from the Alexandria database", "space_group": "R-3m", "cell": {"a": 3.588, "c": 19.125}, "sites": [["Zr", "6c", 0, 0, 0.2667], ["B", "3a", 0, 0, 0], ["Se", "3b", 0, 0, 0.5]]}}, "values": {"formation_energy_eV_per_atom": -1.201, "energy_above_hull_meV_per_atom": 44, "cohesive_energy_eV_per_atom": 6.23, "band_gap_eV": 0.0, "states_at_fermi_level_per_eV_per_atom": 0.32, "unenhanced_sommerfeld_coefficient_mJ_per_K2_per_mol_of_atoms": 0.76, "density_g_per_cm3": 6.41, "volume_Å3_per_atom": 17.63, "magnetic_order": "none", "dimensions_of_bonding": 3, "is_polar": false, "nearest_neighbours_Å": {"Zr–B": 2.43, "Zr–Se": 2.81}, "neighbours": {"Zr": "3 B at 2.43 Å, 3 Se at 2.81 Å and 9 Zr (3 at 3.28 and 6 at 3.58 Å) [ZrB₃Se₃ octahedron, angles 79 to 95°]", "B": "6 Zr at 2.43 Å", "Se": "6 Zr at 2.81 Å"}, "lowest_mixture_of_other_formulas": [{"formula": "Zr4BSe3", "space_group": "P6_3/mmc", "share_of_atoms": 0.667, "formation_energy_eV_per_atom": -1.41, "structure_is_from": "our own calculations"}, {"formula": "ZrB2", "space_group": "P6/mmm", "share_of_atoms": 0.25, "formation_energy_eV_per_atom": -1.063, "structure_is_from": "the Materials Project"}, {"formula": "Zr", "share_of_atoms": 0.083}], "energy_above_that_mixture_meV_per_atom": 5}, "notes_on_the_results": {"notes": ["Through its 3 Se, Zr shares edges with 3 Zr, and corners with 9 Zr (Zr–Se–Zr 79 to 180°). That count leaves out B.", "The formation energy is relative to ω-Zr (lower in r²SCAN than its usual form), α-rhombohedral B and trigonal Se.", "The crystal lies 44 meV per atom above another structure of this formula, one from our own calculations in space group P6_3/mmc. That structure has a formation energy of −1.245 eV per atom and 17.6 Å³ per atom, and is listed with 8 atoms in its primitive cell. On its own mesh of k-points, that structure's gap is zero in r²SCAN.", "No lower state came from starting with parallel spins."]}, "run_times": {"relaxation_and_ground_state": ["The learned potential PET-MAD, first guess at the structure, which DFT may not use (4 atoms): 9 s on 4 vCPUs (AMD EPYC).", "r²SCAN single point, 4 runs (4 atoms): from 4 s (500 k-points, light settings) to 8 s (500 k-points, spin-polarised, light settings) on 4 vCPUs (AMD EPYC), summing to 26 s.", "r²SCAN relaxation (4 atoms, 578 k-points, 5 steps): 9 s on 4 vCPUs (AMD EPYC).", "r²SCAN relaxation (4 atoms, 3,200 k-points, 6 steps): 13 s on 16 vCPUs (AMD EPYC).", "r²SCAN single point with band energies (4 atoms, 722 k-points, bands at 300 k-points): 13 s on 4 vCPUs (AMD EPYC).", "Together these used 7.3 vCPU-minutes."]}}